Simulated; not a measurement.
{"property": "XPS core-level shifts at a defect", "host": "monoclinic ZrO₂", "formula": "ZrO2", "space_group": "P2_1/c", "defect": "Si on a site of Zr next to an interstitial F", "symbol": "Si_Zr–F_i(-1)", "charge": -1, "series": ["Core-level shifts of Si in monoclinic ZrO₂", "Core-level shifts of F in monoclinic ZrO₂", "Core-level shifts of the host's atoms around a guest on a site of Zr next to an interstitial F in monoclinic ZrO₂"], "method": "Every value is calculated by DFT, and not measured, in the plane-wave PAW program VASP 6.6.1. The cell has 144 sites, on a lattice from r²SCAN in our DFT code, with one mean-value k-point, a cutoff of 410 eV and the PAW files F, O, Si_GW and Zr_sv. The start is the lowest state of this charge in an earlier search of many sites, shapes and spins, in r²SCAN and HSE06. Its relaxation is in the meta-GGA r²SCAN, as a closed shell. That state's bonds, charges and core levels are used to choose at most three atoms, within 5.5 Å of the defect. On that structure, r²SCAN, the screened hybrid HSE06 and the GGA PBEsol give each one's binding energy as the difference of two total energies (ΔSCF), without and with a whole core hole. Its electron leaves the cell, the valence electrons relax, and the atoms and the other core electrons are held. The hole has no spin, and there is no spin–orbit coupling. Such an energy holds a constant of the PAW file, so only its shift is given, from a reference in the same supercell. Our own code aligns each cell with the perfect one by its far atoms' core levels, and takes out the potential of a charged defect's images, as Kumagai and Oba's point charges (Phys. Rev. B 89, 195205) in the crystal's calculated static permittivity. Bader charges are from critic2, with the smooth valence density summed in the whole density's basins, so they can differ from all-electron ones. The warm-ups start from neutral atoms' density, which in a charged cell draws a harmless warning from VASP's mixer (BRMIX).", "definitions": "A positive shift is to a higher binding energy. It's that between two peaks of one sample, with one Fermi level, in the limit of few defects. A defect that moves the Fermi level also moves all the peaks together, which isn't counted. A charged defect's own potential is counted, with no screening by free carriers or by a nearby defect of the other sign. The initial-state part is from the Kohn–Sham core level in the ground state, and the screening part is the rest, which is negative where the electrons screen the hole better than at the reference. The final state is the one that an SCF with a closed shell reached, and there are no satellites, widths or intensities. Few atoms lie beside a dilute defect, so a shift doesn't show that its peak could be seen. A small v is a vacancy.", "lab_check": "This method missed its lab check, whose mark was a mean miss of 25%. On 36 shifts of a host's atom with one or two known bonds changed, r²SCAN's mean miss was 0.63 eV, or 56% of the measured shifts' mean size (59% in HSE06 and 52% in PBEsol). Of the 34 that were measured at 0.3 eV or more, it gave 33 the right sign and 1 almost no shift, but it gave the smaller shift of Si–H in silicon the wrong sign. All are lines of O, C, Si, Ge or As, so no metal's line was checked, and none was measured at a lone defect in a bulk crystal. They are of the same bond at a surface, at an interface or in a film, where its strain, screening and charge differ. Our shift was too large in 13 of the 14 where our defect was charged (mostly O–H), and too small in 15 of the 22 where it was neutral. On 6 shifts between two forms of a guest, mostly in heavily doped or implanted samples, r²SCAN's mean miss was 2.55 eV (89%), with every sign right. Most of that miss is from two shifts in SiO₂ between forms of opposite charge, which it made about 2.5 times too large.", "known_error": "In our tests in r²SCAN, a cell about twice as large moved 35 shifts at 16 charged defects by a mean 0.02 eV (1.5% of their mean size) and at most 0.08, and 12 shifts at 6 neutral ones by a mean 0.04 eV (6%) and at most 0.15, at a deep defect in silicon. A cutoff of 600 eV with harder PAW files for the light elements moved 20 shifts by a mean 0.01 eV (0.7%). Like atoms' core levels in the perfect cells differ by up to 0.04 eV, and mostly by under 0.01, so a shift of under 0.1 eV means little. Searching 61 defects again, with three times the random moves, found a lower state at 7 of their 183 stable charges (4%).", "notes": ["In our tests on a few gas molecules, the frozen core of this PAW file for Si made Si 2p shifts about 10% larger than all-electron ΔSCF's in PySCF with bonds to F or Cl, and about 20% with bonds to O."], "lines": [{"line": "Si 2p", "atom": "Si1", "which": "the defect's own Si", "neighbours_in_r²SCAN": "1 F at 1.54 Å, 3 O at 1.60 to 1.63 Å and 1 Zr at 2.83 Å", "Bader_charge_in_r²SCAN_e": 3.21, "against": "the line of Si_Zr(0) in the same crystal", "shift_eV": {"r²SCAN": -0.36, "HSE06": -0.42, "PBEsol": -0.36}, "agreement_between_methods": "The three methods agree on the sign. They span 0.06 eV, or 16% of their mean size.", "parts_in_r²SCAN_eV": {"initial_state": -0.7, "screening": 0.34}, "alignment_and_images_included_in_r²SCAN_eV": -0.11, "reference_sites_in_r²SCAN": [{"neighbours": "4 O at 1.64 to 1.71 Å", "Bader_charge_e": 3.15}]}, {"line": "F 1s", "atom": "F2", "which": "the defect's own F", "neighbours_in_r²SCAN": "1 Si at 1.54 Å", "Bader_charge_in_r²SCAN_e": -0.87, "against": "the line of F_O(+1) in the same crystal", "shift_eV": {"r²SCAN": -0.54, "HSE06": -0.62, "PBEsol": -0.47}, "agreement_between_methods": "The three methods agree on the sign. They span 0.15 eV, or 28% of their mean size.", "parts_in_r²SCAN_eV": {"initial_state": -1.26, "screening": 0.72}, "alignment_and_images_included_in_r²SCAN_eV": -0.34, "reference_sites_in_r²SCAN": [{"neighbours": "3 Zr at 2.17 to 2.30 Å and 6 O at 2.50 to 2.80 Å", "Bader_charge_e": -0.8}]}, {"line": "O 1s", "atom": "O3", "which": "the O whose bonds the defect changes most, or one of several such, which is on or near a site of its own, 1.6 Å from the nearest part of the defect", "neighbours_in_r²SCAN": "1 Si at 1.60 Å and 2 Zr at 2.14 to 2.23 Å", "Bader_charge_in_r²SCAN_e": -1.52, "against": "the line of O on the same kind of site in the perfect crystal", "shift_eV": {"r²SCAN": 1.36, "HSE06": 1.38, "PBEsol": 1.25}, "shift_from_the_mean_line_of_all_its_sites_eV": {"r²SCAN": 1.13, "HSE06": 1.13, "PBEsol": 1.02}, "agreement_between_methods": "The three methods agree on the sign. They span 0.13 eV, or 10% of their mean size.", "parts_in_r²SCAN_eV": {"initial_state": 0.62, "screening": 0.74}, "alignment_and_images_included_in_r²SCAN_eV": -0.17, "reference_sites_in_r²SCAN": [{"share": 0.5, "neighbours": "4 Zr at 2.15 to 2.27 Å", "Bader_charge_e": -1.36, "shift_from_the_mean_eV": 0.22}, {"is_this_atom's": true, "share": 0.5, "neighbours": "3 Zr at 2.05 to 2.16 Å", "Bader_charge_e": -1.3, "shift_from_the_mean_eV": -0.22}]}], "structure_in_r²SCAN": {"shape": "One Si lies 0.91 Å from a 7-fold site of Zr, with 1 F at 1.54 Å, 3 O at 1.60 to 1.63 Å and 1 Zr at 2.83 Å. One F lies 0.64 Å from a 7-fold site of Zr, with 1 Si at 1.54 Å and 7 O at 2.26 to 2.62 Å. Those two atoms are 1.54 Å apart.", "largest_force_eV_per_Å": 0.03, "triplet_above_the_closed_shell_at_this_structure_and_k_point_eV": 4.26, "nearest_and_most_shifted_atoms": {"columns": "atom, x, y and z (Å from the defect's middle), Bader charge (e), and initial-state shift (eV; F 1s, O 1s, Si 2p and Zr 3d) from its own site in the perfect crystal, or for one of the defect's own atoms from its reference", "rows": ["Si1 -0.722 0.205 -0.179 +3.21 -0.70", "F2 0.722 -0.204 0.179 -0.87 -1.26", "O3 -1.131 1.404 0.797 -1.52 +0.62", "O4 -1.728 -1.048 -0.182 -1.51 +0.66", "O5 -0.753 0.669 -1.737 -1.51 +0.64", "O6 0.920 -1.821 1.747 -1.26 -0.87", "O7 1.423 -1.870 -1.294 -1.27 -0.75", "O8 1.395 1.175 1.969 -1.28 -0.84", "O9 1.949 1.276 -1.194 -1.29 -0.86", "Zr10 -2.501 -0.577 -2.241 +2.62 +0.05", "Zr11 2.334 -2.670 0.486 +2.67 -0.25", "O12 -3.473 1.044 -0.919 -1.37 -0.02", "O13 3.568 -1.182 -0.253 -1.29 -0.32", "Zr14 2.760 -0.518 -2.138 +2.67 -0.28", "Zr15 2.304 2.468 0.472 +2.67 -0.24", "Zr16 1.895 -0.531 3.108 +2.65 -0.28", "O17 3.269 -1.902 2.334 -1.29 -0.44"]}, "references": {"F_O(+1)": "One F lies on a 3-fold site of O, with 3 Zr at 2.17 to 2.30 Å and 6 O at 2.50 to 2.80 Å. The site of O that holds F is of kind 2 of 2, which has 3 Zr at 2.05 to 2.16 Å in the perfect crystal.", "Si_Zr(0)": "One Si lies 0.75 Å from a 7-fold site of Zr, with 4 O at 1.64 to 1.71 Å."}, "primitive_cell_Å": ["5.1534 0.0000 -0.0098", "0.0000 5.2249 0.0000", "-0.8617 0.0000 5.2606"], "supercell_matrix": [[-1, -2, -1], [1, -2, 1], [-2, 1, 1]], "nearest_image_Å": 12.5}, "run_times": ["r²SCAN relaxation in VASP, with core levels and a triplet's single point, 3 runs (144 to 145 atoms): 848 to 1,376 s each on 16 vCPUs (AMD EPYC, Intel Xeon).", "r²SCAN relaxation of the perfect cell in VASP, with core levels and Bader charges (144 atoms): 405 s on 16 vCPUs (AMD EPYC).", "r²SCAN single point in VASP, and its Bader charges in critic2, 4 runs (144 to 145 atoms): 243 to 354 s each on 16 vCPUs (AMD EPYC).", "r²SCAN single points without a core hole and with each, in VASP, from a semilocal warm-up, 4 runs (144 to 145 atoms): 260 to 1,077 s each on 16 vCPUs (AMD EPYC, Intel Xeon).", "HSE06 single point without a core hole, in VASP, from a semilocal warm-up, 4 runs (144 to 145 atoms): 1,082 to 1,397 s each on 16 vCPUs (AMD EPYC, Intel Xeon).", "HSE06 single point with a core hole, in VASP, from a semilocal warm-up, 7 runs (144 to 145 atoms): 846 to 1,446 s each on 16 vCPUs (AMD EPYC, Intel Xeon).", "PBEsol single points without a core hole and with each, in VASP, from a semilocal warm-up, 4 runs (144 to 145 atoms): 230 to 523 s each on 16 vCPUs (AMD EPYC, Intel Xeon).", "PBEsol single point without a core hole, in VASP, from a semilocal warm-up (144 atoms): 140 s on 16 vCPUs (AMD EPYC)."]}